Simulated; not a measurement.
{"formula": "Pt2AlCrO8", "space_group": "Immm", "property": "optical response and colour of a metal", "method": {"name": "r²SCAN", "program": "dft", "known_error": "In our tests on 21 metals, its reflectance near 633 nm missed the measured one by 4 percentage points in the median, but by 19 to 28 in copper, TiN and AuAl₂, and in an earlier test by 38 in VN."}, "notes": ["The spectrum is that of independent particles, without local fields or spin–orbit coupling. The free electrons' damping isn't calculated, but taken as 0.1 eV. The transitions between bands are smeared by 0.1 eV, and their lifetimes, which would smooth peaks and dips, are left out.", "A reflectance is a flat surface's at normal incidence, and the colour is that of its mirror reflection in daylight. They and ε are means over polarisations. The film is free-standing and has that mean ε, and the sunlight is AM1.5G. The sphere is far smaller than the wavelength, and a value for a range is a mean over photon energy.", "These are the figures of the magnetic order that is given, and can change much with that order. The plasma energy and colour can be far off if the moments are false.", "The lowest plasmon is taken as the first energy at which ε₁ rises through zero with an ε₂ under 2, or under 5 if that zero is sharp. The strongest peak of energy loss can lie far higher.", "The remaining notes are on the crystal's structure and ground state.", "Without a U, r²SCAN can turn an insulating oxide or halide with moments into a metal.", "r²SCAN can give a metal moments that are too large, or that the real one lacks, and can choose the wrong order."], "caution": "The crystal's structure or ground state is in some doubt; see the notes after the results.", "structure": {"cell": {"a": 6.036, "b": 6.28, "c": 6.328}, "sites": [["Pt", "4e", 0.2486, 0, 0], ["Al", "2c", 0.5, 0.5, 0], ["Cr", "2d", 0.5, 0, 0.5], ["O", "4i", 0, 0, 0.2017], ["O", "4j", 0.5, 0, 0.2013], ["O", "8n", 0.2505, 0.3131, 0]], "relaxed_in": "r²SCAN", "starting_structure": "a calculated one, made by putting other elements into a structure from the Materials Project or the Crystallography Open Database and relaxing it with the learned potential PET-OMat"}, "values": {"unscreened_plasma_energy_of_free_electrons_eV": 1.8, "least_unscreened_plasma_energy_over_polarisations_eV": 1.61, "polarisation_of_plasmon_and_onset": "along b", "lowest_plasmon_eV": 1.16, "interband_onset_eV": null, "width_of_clear_window_above_plasmon_eV": 0.3, "reflectance_percent": {"450 nm": 24, "550 nm": 21, "633 nm": 21, "650 nm": 20}, "permittivity_at_633_nm": {"ε1": 6.1, "ε2": 2.7}, "interband_ε2": {"0.5 eV": 17, "0.75 eV": 9.6, "1 eV": 5.7, "1.25 eV": 2.4, "1.5 eV": 2.4, "2 eV": 2.7, "3 eV": 4.0, "5 eV": 6.1}, "colour_CIELAB": {"L*": 54, "a*": -1, "b*": -4, "C*": 4}, "sunlight_absorbed_by_an_opaque_piece_percent": 74, "daylight_through_a_10_nm_film_percent": 70, "width_of_hyperbolic_range_eV": 0.0, "absorption_of_a_small_sphere_in_water_um2_per_um3": {"400 to 700 nm": 6.9, "700 to 1350 nm": 9.0}, "mean_interband_ε2_from_800_to_2500_nm": 6.6}, "ground_state": {"method": "r²SCAN", "program": "dft", "energy_above_hull_meV_per_atom": 18, "magnetic_order": "ferromagnetic", "kind_of_order_is_decided_in_this_method": false}, "notes_on_the_results": {"notes": ["The free electrons' plasma energy is 1.80 eV (1.6 along a, 2.0 along b and 1.7 along c). The plasmon is given for light polarised along b, where the crystal conducts best. With the transitions between bands, the lowest plasmon lies at 1.16 eV, where that polarisation's ε₁ rises through zero and ε₂, with the free electrons' part, is 1.1. By axis, the lowest plasmons are: none under 8 eV (a zero at 0.41 eV is too damped) along a, 1.16 eV along b and none under 8 eV (a zero at 0.54 eV is too damped) along c.", "Up to 8 eV, the mean ε₂ of the transitions between bands has a local peak of 7.8 at 6.1 eV. For light polarised along b, the ε₂ of the transitions between bands is already over 1 at 0.3 eV, the lowest energy that is looked at, so no onset is given. But it falls under 1 higher up. Counting only energies below 5 eV, it stays there longest from 1.12 eV, and that stretch ends at 1.46 eV. It stays under 1 from the plasmon up to 1.46 eV, which is a clear window of 0.30 eV.", "At 633 nm, depending on the polarisation, it reflects 22% along a, 20% along b and 20% along c, a contrast of 2 points.", "Between 0.5 and 5 eV, a small sphere of it in water absorbs with its most prominent peak at 1.04 eV, where its cross-section for each volume is 25 μm² per μm³ and ε is −3.1 + 2.0i for the polarisation that absorbs most. By 5 eV that cross-section has risen further, to 35. The sphere's plasmon needs ε₁ near −3.5 and a small ε₂.", "From 6.08 eV to 8 eV, the highest that is looked at, ε₁ is negative for one polarisation and positive for another, and that is the widest of several such stretches. But to count as hyperbolic it has to be larger in size than ε₂ in both, and no such range is 0.05 eV wide. Within that stretch it comes nearest at 7.16 eV, where ε is −0.68 + 8.4i along a, −2.1 + 3.8i along b and 2.3 + 4.3i along c.", "The remaining notes are on the crystal's structure and ground state.", "The magnetic order is undecided, since the lowest states are too close to rank with confidence."]}, "run_times": {"this_property": ["r²SCAN single point with independent-particle optics (12 atoms, 768 k-points, 56 empty bands, spin-polarised): 19 min on 16 vCPUs (AMD EPYC)."]}}